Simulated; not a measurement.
{"formula": "BiAl2S4", "space_group": "P4/nnc", "property": "relaxed structure and formation energy", "method": {"name": "r²SCAN", "program": "dft", "known_error": "On compounds other than oxides and halides in our tests, it missed measured formation enthalpies by 0.06 eV per atom and volumes by 1.6% on average. Its competing phases and elements may have used any of our builds. Put on one zero, their energies agreed within 0.13 meV per atom in nine of ten, but about one magnetic run in fifty ended in another state."}, "notes": ["A learned potential took the relaxation's first steps, and DFT finished it. No distortion of lower symmetry was looked for, except any that an order of spins or orbitals brings, so the crystal may be unstable against one.", "The values with spin–orbit coupling rest on a further run, with no atom moved. All the others leave it out. In our tests on four compounds of Pb, formation energies lay 0.12 eV per atom below measured enthalpies on average without the coupling, and 0.03 below with it.", "The hull is built from a list of measured and predicted phases of these elements, in the same method. Most of those were relaxed by a learned potential and then loosely by DFT, which in a few left the potential's cell as it was.", "Without spin–orbit coupling, which lowers free atoms of Tl, Pb, Bi and Po, the cohesive energy is too high.", "A label such as Al1 counts that element's sites, in the structure's order.", "The formation energy is relative to rhombohedral Bi, fcc Al and orthorhombic S₈.", "Our list of phases has no other structure of this formula, so none was compared.", "Without spin–orbit coupling, the gap in r²SCAN of a compound of Pb, Bi or Po can be far wider than the real one, as it is in PbTe and Bi₂Te₃.", "With spin–orbit coupling a gap in r²SCAN is usually too narrow, so it needn't be nearer the real one than the gap without."], "structure": {"origin_choice": 2, "cell": {"a": 7.621, "c": 11.944}, "sites": [["Bi", "4e", 0.25, 0.25, 0.1188], ["Al", "4c", 0.25, 0.75, 0.75], ["Al", "4d", 0.25, 0.75, 0], ["S", "16k", 0.0895, 0.5944, 0.6251]], "relaxed_in": "r²SCAN", "before_relaxation": {"source": "a calculated one from the Materials Project", "space_group": "P4/nnc", "origin_choice": 2, "cell": {"a": 7.608, "c": 11.924}, "sites": [["Bi", "4e", 0.25, 0.25, 0.1185], ["Al", "4c", 0.25, 0.75, 0.75], ["Al", "4d", 0.25, 0.75, 0], ["S", "16k", 0.0898, 0.5938, 0.6252]]}}, "values": {"formation_energy_eV_per_atom": -1.033, "energy_above_hull_meV_per_atom": 0, "cohesive_energy_eV_per_atom": 4.07, "band_gap_eV": 2.97, "gap_is_direct": false, "least_direct_gap_eV": 3.08, "density_g_per_cm3": 3.75, "volume_Å3_per_atom": 24.78, "magnetic_order": "none", "formation_energy_with_spin_orbit_eV_per_atom": -1.003, "band_gap_with_spin_orbit_eV": 2.01, "least_direct_gap_with_spin_orbit_eV": 2.08, "dimensions_of_bonding": 3, "is_polar": false, "nearest_neighbours_Å": {"Al–S": 2.26, "Bi–S": 2.85}, "neighbours": {"Bi": "4 S at 2.85 Å and 1 Bi at 3.13 Å [BiS₄, flat, with angles of 90 and 177°]", "Al1": "4 S at 2.26 Å [AlS₄ tetrahedron, angles 98 to 117°]", "Al2": "4 S at 2.27 Å [AlS₄ tetrahedron, angles 98 to 116°]", "S": "2 Al at 2.26 and 2.27 Å (82° apart) and 1 Bi at 2.85 Å"}, "shortest_distances_of_other_pairs_Å": {"Al–Al": 2.99}, "lowest_mixture_of_other_formulas": [{"formula": "Al2S3", "space_group": "I4_1/amd", "share_of_atoms": 0.536, "formation_energy_eV_per_atom": -1.244, "structure_is_from": "the Materials Project"}, {"formula": "BiAlS2", "space_group": "R-3m", "share_of_atoms": 0.286, "formation_energy_eV_per_atom": -0.874, "structure_is_from": "Alexandria"}, {"formula": "Bi2S3", "space_group": "Pnma", "share_of_atoms": 0.179, "formation_energy_eV_per_atom": -0.427, "structure_is_from": "the Materials Project"}], "energy_above_that_mixture_meV_per_atom": -41}, "notes_on_the_results": {"notes": ["Through its 4 S, Bi shares corners with 8 Al. Through its 4 S, each Al shares edges with 2 Al, and corners with 4 Bi.", "The relaxed crystal is itself among the listed phases, one from the Materials Project, and the Materials Project or the COD lists a sample in its space group.", "No moments survive from a start with parallel spins.", "The band gap is indirect, from Z to a point near k = (0.17, 0.17, 0.17). At their nearest, the two edges' k-points lie 0.26 Å⁻¹ apart. The least direct gap lies at a point near k = (0.14, 0.1, 0.35). Here k is in the reciprocal axes of the conventional cell."]}, "run_times": {"relaxation_and_ground_state": ["r²SCAN single point, 3 runs (28 atoms): from 10 s (8 k-points) to 28 s (18 k-points, spin-polarised) on 4 vCPUs (AMD EPYC), summing to 62 s.", "r²SCAN relaxation (28 atoms, 18 k-points, 5 steps): 8 s on 16 vCPUs (AMD EPYC).", "r²SCAN single point with band energies, 3 runs (28 atoms, 18 k-points): from 13 s (bands at 23 k-points) to 13 s (bands at 25 k-points) on 16 vCPUs (AMD EPYC), summing to 39 s.", "r²SCAN+SOC single point with band energies, 2 runs (28 atoms, 8 k-points): 20 s (bands at 11 k-points) and 21 s (with a search for the band edges over many further k-points) on 16 vCPUs (AMD EPYC).", "Together these used 28 vCPU-minutes."]}}